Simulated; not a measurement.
{"formula": "CsSnSe3", "space_group": "P-1", "property": "electronic permittivity and Born charges", "method": {"name": "HSE06 perturbation theory, with the ions held, on the structure from r²SCAN+rVV10", "program": "dft", "known_error": "In our tests of HSE06 on 19 crystals without moments, the electronic permittivity was typically 2% from the measured one, and at worst 35% too low."}, "notes": ["The structure's stability wasn't tested in HSE06.", "The values leave out spin–orbit coupling.", "The remaining notes are on the crystal's structure and ground state.", "The gap in r²SCAN+rVV10 is typically 20 to 30% too narrow, by our tests."], "caution": "Some of these results are doubtful; see the notes after them.", "structure": {"cell": {"a": 7.13, "b": 7.11, "c": 8.081, "alpha": 93.56, "beta": 115.83, "gamma": 109.25}, "sites": [["Cs", "2i", 0.2309, 0.1891, 0.3692], ["Sn", "2i", 0.2237, 0.5144, 0.9272], ["Se", "2i", 0.1851, 0.6227, 0.6149], ["Se", "2i", 0.228, 0.6984, 0.2116], ["Se", "2i", 0.3358, 0.209, 0.9477]], "relaxed_in": "r²SCAN+rVV10", "starting_structure": "a calculated one from the Materials Project"}, "values": {"electronic_permittivity": null, "refractive_index": null, "principal_refractive_indices": null, "birefringence": null, "reflectance_below_the_gap": null, "electronic_polarisability_Å3_per_formula_unit": null, "electronic_permittivity_tensor": null, "born_charges_e": null}, "ground_state": {"method": "r²SCAN+rVV10", "program": "dft", "energy_above_hull_meV_per_atom": 0, "magnetic_order": "none"}, "notes_on_the_results": {"notes": ["The numbers that follow are only as calculated, and are too unsure to count as results. The response to a field didn't converge with the k-points of our usual mesh, and a run on a finer one gave no result.", "Electronic permittivity ε∞, with the ions held: principal values of 3.98, 5.93 and 6.08, with a mean of 5.33. Well below the gap and above the vibrations, the mean gives a refractive index of 2.309, and the birefringence is 0.469.", "Born charges in e, as means over directions: Cs +1.38, Sn +3.43 (principal values +1.81, +3.52 and +4.97), Se1 −0.95 (principal values −1.66, −0.81 and −0.38), Se2 −1.86 (principal values −2.80, −1.76 and −1.03), Se3 −2.00 (principal values −3.10, −1.56 and −1.34).", "Where the gap without exact exchange is narrow or closed, as it is here, HSE06's electronic permittivity can be far off."]}, "run_times": {"this_property": ["HSE06 single point (10 atoms, 18 k-points): 2.0 min on 16 vCPUs (AMD EPYC).", "HSE06 DFPT permittivity and Born charges with their ground state (10 atoms, 18 k-points): 18 min on 16 vCPUs (AMD EPYC).", "r²SCAN DFPT permittivity and Born charges with their ground state, 2 runs (10 atoms): 1.8 min (18 k-points) and 11 min (48 k-points, 432-point k-mesh for the field's response in a reduced basis) on 16 vCPUs.", "HSE06 DFPT permittivity and Born charges with their ground state, unfinished (10 atoms, 48 k-points): 5.0 h on 16 vCPUs (AMD EPYC).", "Together these used 89 vCPU-hours."]}}